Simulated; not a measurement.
{"formula": "Nd3FeO6", "space_group": "Cmc2_1", "property": "electric field gradients and quadrupole couplings", "method": {"name": "r²SCAN+U (U = 2.5 eV on Fe)", "program": "our DFT code", "known_error": "In our tests on 74 crystals, none a known magnet or with a U, 83 quadrupole couplings lay typically 10% from the measured ones, but small ones can be far off, and in four salts with nearly degenerate d orbitals Fe's Mössbauer splittings were mostly 1.6 to 3 times too large."}, "notes": ["The gradients are for atoms at rest. Vzz is the tensor's principal value of largest size. A coupling is the size of eQVzz/h, for the isotope's tabulated quadrupole moment Q (Stone, IAEA, INDC(NDS)-0833, 2021). A site's number counts its element's sites in the structure's order.", "The gradients are those of the magnetic state, whose order, uneven filling of the orbitals or slight distortion can give a site a gradient or an asymmetry that the structure's symmetry forbids. Where it makes a site's atoms differ, the largest is given. An NQR line leaves out the hyperfine field of that order, which would split it.", "Any hyperfine field from the 4f moments of Nd is left out.", "The remaining notes are on the crystal's structure and ground state.", "Nd is calculated as trivalent, with its 4f electrons held in the core, so their moment and levels are left out. Its PAW file is pslibrary's, regenerated with an added f projector that was set by agreement with VASP.", "In our tests on oxides, the gap in r²SCAN with a U missed measured ones by 0.5 eV on average, and was about as often too wide as too narrow.", "r²SCAN+U can choose the wrong magnetic order, or give one to a crystal that really has none."], "caution": "Some of these results are doubtful; see the notes after them.", "values": {"sites": {"Nd1": {"Vzz_1e21_V_per_m2": null}, "Nd2": {"Vzz_1e21_V_per_m2": null}, "Fe": {"Vzz_1e21_V_per_m2": -4.68, "asymmetry": 0.23}, "O1": {"Vzz_1e21_V_per_m2": 3.77, "asymmetry": 0.1, "Vzz_axis": "towards a neighbouring Fe", "isotope": "17O", "quadrupole_coupling_size_MHz": 2.33, "highest_NQR_line_MHz": 0.699}, "O2": {"Vzz_1e21_V_per_m2": 1.49, "asymmetry": 0.38, "Vzz_axis": "towards a neighbouring Fe", "isotope": "17O", "quadrupole_coupling_size_MHz": 0.922, "highest_NQR_line_MHz": 0.269}, "O3": {"Vzz_1e21_V_per_m2": 2.9, "asymmetry": 0.12, "Vzz_axis": "at 14° to its shortest bond (to Fe)", "isotope": "17O", "quadrupole_coupling_size_MHz": 1.8, "highest_NQR_line_MHz": 0.537}, "O4": {"Vzz_1e21_V_per_m2": -1.26, "asymmetry": 0.49, "Vzz_axis": "at 43° to its shortest bond (to Nd)", "isotope": "17O", "quadrupole_coupling_size_MHz": 0.778, "highest_NQR_line_MHz": 0.224}}}, "structure": {"cell": {"a": 9.221, "b": 11.562, "c": 5.634}, "sites": [["Nd", "4a", 0, 0.104, 0], ["Nd", "8b", 0.1926, 0.394, 0.0438], ["Fe", "4a", 0, 0.3082, 0.5759], ["O", "4a", 0, 0.2842, 0.2442], ["O", "4a", 0, 0.4586, 0.7152], ["O", "8b", 0.1544, 0.2393, 0.7469], ["O", "8b", 0.1598, 0.0132, 0.2731]], "relaxed_in": "r²SCAN+U (U = 2.5 eV on Fe)", "starting_structure": "a calculated one from the Materials Project"}, "ground_state": {"method": "r²SCAN+U", "program": "our DFT code", "energy_above_hull_meV_per_atom": 9, "magnetic_order_without_4f_moments": "ferromagnetic"}, "notes_on_the_results": {"notes": ["In 10²¹ V/m², Vzz comes out as −3.32 (asymmetry 0.82) at Nd1 and −14.1 (asymmetry 0.73) at Nd2. That isn't given as a value, since the 4f electrons are frozen as a round shell, which leaves out their own gradient.", "By Löwdin's projections, O1's p orbital along the axis of Vzz holds 1.65 electrons, and the two across it 1.72 each on average; O2's p orbital along the axis of Vzz holds 1.68 electrons, and the two across it 1.70 each on average; O3's p orbital along the axis of Vzz holds 1.67 electrons, and the two across it 1.70 each on average. These counts move charge from anions to cations, so they compare only between sites with like neighbours, and to about 0.03 electron. In our tests an imbalance of under 0.2 electron followed the gradient poorly.", "Where the asymmetry is near 1, Vzz's sign and axis say little."]}, "run_times": {"this_property": ["Our DFT code, r²SCAN+U single point with electric field gradients (20 atoms, 128 k-points, spin-polarised): 42 s on 16 vCPUs (AMD EPYC).", "Our DFT code, r²SCAN+U single point (20 atoms, 128 k-points, spin-polarised): 45 s on 16 vCPUs (Intel Xeon).", "Together these used 23 vCPU-minutes."]}}